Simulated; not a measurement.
{"series": "Ions by the loss of Cl from ZrClₙI, in the gas", "what_changes": "the number of Cl ligands, n", "about": "These values are gathered from the members' own records, and the series may have further members that aren't given here. A pair of members is compared in the methods that have both. The methods disagree on it if two put it in opposite orders, each by more than any stated margin, and it's otherwise too close to tell if one is within that margin. Signs are counted likewise. A percentage is null where the mean size is within the margin. Agreement between methods doesn't show that they're right.", "quantities": [{"quantity": "the threshold at 0 K of dissociative attachment, with the electron on what is lost, in eV", "methods_and_checks": ["A threshold is the least energy that an electron has to bring for the parts at rest, with no barrier or resonance calculated, and a negative one means that the step gives out energy. Single points in PySCF, in a triple-zeta basis with diffuse functions (quadruple zeta for CCSD(T)), on ωB97X-D3(BJ) structures, with a shared spin–orbit shift and, unless the value is vertical, zero-point energy. A member may never have been made. Each ion has the lowest form that any start reached. Other isomers weren't searched for, and may lie lower. Thresholds of attachment aren't checked against measurements."], "members": [{"member": "e⁻ + ZrClI → ZrI + Cl⁻", "note": "The doublet of ZrI lies too close to its quartet to be sure of its spin.", "ωB97M-V": 1.75, "PBE0-D3(BJ)": 1.71, "r²SCAN-D4": 1.68, "B2GP-PLYP-D3(BJ)": 1.87, "CCSD(T)": 1.9}, {"member": "e⁻ + ZrCl2I → ZrClI + Cl⁻", "ωB97M-V": 1.65, "PBE0-D3(BJ)": 1.67, "r²SCAN-D4": 1.69, "B2GP-PLYP-D3(BJ)": 1.75, "CCSD(T)": 1.73}, {"member": "e⁻ + ZrCl3I → ZrCl2I + Cl⁻", "ωB97M-V": 1.25, "PBE0-D3(BJ)": 1.33, "r²SCAN-D4": 1.36, "B2GP-PLYP-D3(BJ)": 1.43, "CCSD(T)": 1.36}], "agreement": {"margin": 0.05, "all methods": {"on_each_member's_sign": {"agree": 3, "disagree": 0}, "on_each_pair's_order": {"agree": 2, "disagree": 0, "too_close_to_tell": 1}}, "PBE0-D3(BJ) against ωB97M-V": {"on_each_member's_sign": {"agree": 3, "disagree": 0}, "on_each_pair's_order": {"agree": 2, "disagree": 0, "too_close_to_tell": 1}, "mean_difference": 0.02, "mean_absolute_difference_as_percent_of_the_mean_size": 3.0, "mean_absolute_difference_in_changes_between_members_as_percent_of_their_mean_size": 24.0}, "r²SCAN-D4 against ωB97M-V": {"on_each_member's_sign": {"agree": 3, "disagree": 0}, "on_each_pair's_order": {"agree": 2, "disagree": 0, "too_close_to_tell": 1}, "mean_difference": 0.0267, "mean_absolute_difference_as_percent_of_the_mean_size": 4.7, "mean_absolute_difference_in_changes_between_members_as_percent_of_their_mean_size": 36.0}, "B2GP-PLYP-D3(BJ) against ωB97M-V": {"on_each_member's_sign": {"agree": 3, "disagree": 0}, "on_each_pair's_order": {"agree": 3, "disagree": 0}, "mean_difference": 0.133, "mean_absolute_difference_as_percent_of_the_mean_size": 8.6, "mean_absolute_difference_in_changes_between_members_as_percent_of_their_mean_size": 16.0}, "CCSD(T) against ωB97M-V": {"on_each_member's_sign": {"agree": 3, "disagree": 0}, "on_each_pair's_order": {"agree": 3, "disagree": 0}, "mean_difference": 0.113, "mean_absolute_difference_as_percent_of_the_mean_size": 7.3, "mean_absolute_difference_in_changes_between_members_as_percent_of_their_mean_size": 14.0}}}, {"quantity": "the threshold at 0 K of dissociative ionisation, in eV", "methods_and_checks": ["A threshold is the least energy that an electron has to bring for the parts at rest, with no barrier or resonance calculated, and a negative one means that the step gives out energy. Single points in PySCF, in a triple-zeta basis with diffuse functions (quadruple zeta for CCSD(T)), on ωB97X-D3(BJ) structures, with a shared spin–orbit shift and, unless the value is vertical, zero-point energy. A member may never have been made. Each ion has the lowest form that any start reached. Other isomers weren't searched for, and may lie lower. The check that follows covers only the members that are marked as within it. On 16 measured thresholds of dissociative ionisation (of halomethanes, three hydrides and three carbonyls), ωB97M-V is off by a mean of 0.25 eV (2.1%), which passes the limit of 3% that was set beforehand, as do its trends."], "members": [{"member": "e⁻ + ZrClI → ZrI⁺ + Cl + 2 e⁻", "ωB97M-V": 11.79, "PBE0-D3(BJ)": 11.73, "r²SCAN-D4": 11.8, "B2GP-PLYP-D3(BJ)": 11.73, "CCSD(T)": 11.8}, {"member": "e⁻ + ZrCl2I → ZrClI⁺ + Cl + 2 e⁻", "ωB97M-V": 12.35, "PBE0-D3(BJ)": 12.27, "r²SCAN-D4": 12.32, "B2GP-PLYP-D3(BJ)": 12.33, "CCSD(T)": 12.36}, {"member": "e⁻ + ZrCl3I → ZrCl2I⁺ + Cl + 2 e⁻", "ωB97M-V": 12.6, "PBE0-D3(BJ)": 12.5, "r²SCAN-D4": 12.54, "B2GP-PLYP-D3(BJ)": 12.56, "CCSD(T)": 12.58}], "agreement": {"margin": 0.05, "all methods": {"on_each_member's_sign": {"agree": 3, "disagree": 0}, "on_each_pair's_order": {"agree": 3, "disagree": 0}}, "PBE0-D3(BJ) against ωB97M-V": {"on_each_member's_sign": {"agree": 3, "disagree": 0}, "on_each_pair's_order": {"agree": 3, "disagree": 0}, "mean_difference": -0.08, "mean_absolute_difference_as_percent_of_the_mean_size": 0.7, "mean_absolute_difference_in_changes_between_members_as_percent_of_their_mean_size": 4.9}, "r²SCAN-D4 against ωB97M-V": {"on_each_member's_sign": {"agree": 3, "disagree": 0}, "on_each_pair's_order": {"agree": 3, "disagree": 0}, "mean_difference": -0.0267, "mean_absolute_difference_as_percent_of_the_mean_size": 0.3, "mean_absolute_difference_in_changes_between_members_as_percent_of_their_mean_size": 8.6}, "B2GP-PLYP-D3(BJ) against ωB97M-V": {"on_each_member's_sign": {"agree": 3, "disagree": 0}, "on_each_pair's_order": {"agree": 3, "disagree": 0}, "mean_difference": -0.04, "mean_absolute_difference_as_percent_of_the_mean_size": 0.3, "mean_absolute_difference_in_changes_between_members_as_percent_of_their_mean_size": 4.9}, "CCSD(T) against ωB97M-V": {"on_each_member's_sign": {"agree": 3, "disagree": 0}, "on_each_pair's_order": {"agree": 3, "disagree": 0}, "mean_difference": 0.0, "mean_absolute_difference_as_percent_of_the_mean_size": 0.1, "mean_absolute_difference_in_changes_between_members_as_percent_of_their_mean_size": 3.7}}}, {"quantity": "the threshold at 0 K of dissociative attachment, with the electron on what remains, in eV", "methods_and_checks": ["A threshold is the least energy that an electron has to bring for the parts at rest, with no barrier or resonance calculated, and a negative one means that the step gives out energy. Single points in PySCF, in a triple-zeta basis with diffuse functions (quadruple zeta for CCSD(T)), on ωB97X-D3(BJ) structures, with a shared spin–orbit shift and, unless the value is vertical, zero-point energy. A member may never have been made. Each ion has the lowest form that any start reached. Other isomers weren't searched for, and may lie lower. Thresholds of attachment aren't checked against measurements."], "members": [{"member": "e⁻ + ZrClI → ZrI⁻ + Cl", "note": "In the reference determinant of B2GP-PLYP-D3(BJ), ZrI⁻ is a mixture of spins (⟨S²⟩ is 2.24, against 2.00 for a pure triplet), which makes B2GP-PLYP-D3(BJ) less sure.", "ωB97M-V": 4.07, "PBE0-D3(BJ)": 4.18, "r²SCAN-D4": 4.25, "B2GP-PLYP-D3(BJ)": 4.21, "CCSD(T)": 4.01}, {"member": "e⁻ + ZrCl2I → ZrClI⁻ + Cl", "note": "The methods disagree on the spin of ZrClI⁻: the quartet is lower in PBE0-D3(BJ) and r²SCAN-D4, by up to 0.09 eV. The relaxed ZrClI⁻ is taken as the doublet in every method.", "ωB97M-V": 3.58, "PBE0-D3(BJ)": 3.84, "r²SCAN-D4": 3.84, "B2GP-PLYP-D3(BJ)": 3.73, "CCSD(T)": 3.59}, {"member": "e⁻ + ZrCl3I → ZrCl2I⁻ + Cl", "note": "The singlet of ZrCl2I⁻ lies too close to its triplet to be sure of its spin.", "ωB97M-V": 3.23, "PBE0-D3(BJ)": 3.28, "r²SCAN-D4": 3.39, "B2GP-PLYP-D3(BJ)": 3.48, "CCSD(T)": 3.36}], "agreement": {"margin": 0.05, "all methods": {"on_each_member's_sign": {"agree": 3, "disagree": 0}, "on_each_pair's_order": {"agree": 3, "disagree": 0}}, "PBE0-D3(BJ) against ωB97M-V": {"on_each_member's_sign": {"agree": 3, "disagree": 0}, "on_each_pair's_order": {"agree": 3, "disagree": 0}, "mean_difference": 0.14, "mean_absolute_difference_as_percent_of_the_mean_size": 3.9, "mean_absolute_difference_in_changes_between_members_as_percent_of_their_mean_size": 25.0}, "r²SCAN-D4 against ωB97M-V": {"on_each_member's_sign": {"agree": 3, "disagree": 0}, "on_each_pair's_order": {"agree": 3, "disagree": 0}, "mean_difference": 0.2, "mean_absolute_difference_as_percent_of_the_mean_size": 5.5, "mean_absolute_difference_in_changes_between_members_as_percent_of_their_mean_size": 11.9}, "B2GP-PLYP-D3(BJ) against ωB97M-V": {"on_each_member's_sign": {"agree": 3, "disagree": 0}, "on_each_pair's_order": {"agree": 3, "disagree": 0}, "mean_difference": 0.18, "mean_absolute_difference_as_percent_of_the_mean_size": 5.0, "mean_absolute_difference_in_changes_between_members_as_percent_of_their_mean_size": 13.1}, "CCSD(T) against ωB97M-V": {"on_each_member's_sign": {"agree": 3, "disagree": 0}, "on_each_pair's_order": {"agree": 3, "disagree": 0}, "mean_difference": 0.0267, "mean_absolute_difference_as_percent_of_the_mean_size": 1.8, "mean_absolute_difference_in_changes_between_members_as_percent_of_their_mean_size": 22.6}}}]}